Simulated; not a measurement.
{"formula": "Cu2B2SeS3", "space_group": "C2", "property": "point defect", "of": {"defect": "interstitial H"}, "method": {"name": "HSE06 supercell at one k-point, with the atoms held where r²SCAN left them after a search in PBEsol, and corrected for its size", "program": "VASP 6.6.1, with our DFT code for the band gap and the permittivities, and pydefect 0.10.1 for the correction", "known_error": "Hydrogen's levels were 0.09 eV from measured ones on average in eight semiconductors."}, "notes": ["Charges from +1 to −1 were calculated, in a supercell of 64 atoms whose images lie 10.2 Å apart. There, at one mean-value k-point, away from Γ, VASP relaxed 14 defect structures with PBEsol, and then, with r²SCAN, the best at each charge that the defect held. A relaxation stops, often at its first step in the second functional, once it is predicted to gain under 4 meV more in the first or 8 meV in the second, and that gain is counted. One that runs out of steps may have up to 50 meV left. The size correction (after Kumagai and Oba) uses a static permittivity of 9.2 to 9.5 by axis.", "Only its likeliest places were calculated, so a lower one may have been missed. Only the nearest neighbours are listed, so longer bonds may be left out.", "The remaining notes are on the crystal's structure and ground state.", "r²SCAN puts Cu's and Ag's filled d levels too high, so such a compound's gap is typically 0.6 to 1.1 eV too narrow, and can close."], "caution": "Some of these results are doubtful; see the notes after them.", "structure": {"cell": {"a": 10.436, "b": 5.014, "c": 5.116, "beta": 118.37}, "sites": [["Cu", "4c", 0.1335, 0, 0.8728], ["B", "4c", 0.1283, 0.5226, 0.3879], ["Se", "2a", 0, 0.3104, 0], ["S", "2b", 0, 0.7168, 0.5], ["S", "4c", 0.2499, 0.7674, 0.3059]], "relaxed_in": "r²SCAN", "starting_structure": "a calculated one from the Open Quantum Materials Database"}, "values": {"host_band_gap_eV": 2.57, "stable_charges": [1, -1], "transition_levels": [{"charges": "+1/-1", "above_valence_band_eV": 0.88, "below_conduction_band_eV": 1.69}]}, "ground_state": {"method": "r²SCAN", "program": "our DFT code", "energy_above_hull_meV_per_atom": 21, "magnetic_order": "none"}, "notes_on_the_results": {"notes": ["VASP then ran HSE06 on three of the defect's structures and on the perfect cell, with the atoms held. Those are the states that were stable in r²SCAN or might become so, and the hybrid hasn't tested any other charge. The valence-band top is the perfect cell's highest level, moved by r²SCAN's step from its k-point to the true top, and the gap of 2.6 eV is HSE06's by our DFT code.", "As the Fermi level rises through the gap, the defect's charge goes from +1 to −1. (+1/−1) lies 0.88 eV above the valence-band top and 1.69 eV below the conduction-band bottom. It takes more than one electron at once (negative U), and there the charge 0 lies 0.57 eV higher.", "Counting from the valence-band top, the study from r²SCAN's energies, in the same gap, has (+1/−1) at 0.91 eV.", "At a charge of +1, it has 1 S at 1.37 Å. At a charge of −1, it has 1 B at 1.18 Å, and one B atom has moved 0.9 Å towards it.", "HSE06 often makes so wide a gap too narrow, by a few tenths of an eV or, in the widest, by over 2 eV, so levels may lie further from one edge or both than is given, and one just inside the true gap may be missed."]}, "run_times": {"this_property": ["Our DFT code, r²SCAN single point (8 atoms, 75 k-points): 9 s on 4 vCPUs (AMD EPYC).", "Our DFT code, HSE06 single point with band energies (8 atoms, 75 k-points, bands at 3 k-points): 45 s on 16 vCPUs (AMD EPYC).", "Our DFT code, r²SCAN single point with band energies (8 atoms, 180 k-points, bands at 4 k-points): 15 s on 4 vCPUs (AMD EPYC).", "Our DFT code, r²SCAN DFPT Γ-point phonons, permittivity and Born charges with their ground state (8 atoms, 128 k-points, further k-points of its own for the field's response): 28 s on 16 vCPUs (AMD EPYC).", "pydefect, finite-size charge corrections, 19 runs: 2 to 4 s each on 4 vCPUs (AMD EPYC), summing to 52 s.", "Its runs, timed or not, include those on the perfect crystal, and the semilocal search for the defect's structures."]}}